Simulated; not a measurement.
{"formula": "KAcSnS4", "space_group": "P2_1/m", "property": "electric field gradients and quadrupole couplings", "method": {"name": "r²SCAN+rVV10", "program": "dft", "known_error": "In our tests on 74 crystals, 83 quadrupole couplings of various elements lay typically 10% from the measured ones, and within 25% four times in five, though small ones can be far off."}, "notes": ["The gradients are for atoms at rest. Vzz is the tensor's principal value of largest size. A coupling is the size of eQVzz/h, for the isotope's tabulated quadrupole moment Q (Stone, IAEA, INDC(NDS)-0833, 2021). A site's number counts its element's sites in the structure's order.", "Spin–orbit coupling is left out, which can move the gradients at and beside Sn. In our tests it moved some heavy elements' by next to nothing, and Bi's in Bi₂Se₃ by over half.", "We haven't compared a gradient at Ac with measurement, so the known error doesn't cover it.", "The remaining notes are on the crystal's structure and ground state.", "The gap in r²SCAN+rVV10 is typically 20 to 30% too narrow, by our tests."], "caution": "Some of these results are doubtful; see the notes after them.", "values": {"sites": {"K": {"Vzz_1e21_V_per_m2": 0.45, "asymmetry": 0.68, "Vzz_axis": "at 70° to its shortest bond (to S)", "isotope": "39K", "quadrupole_coupling_size_MHz": 0.654, "highest_NQR_line_MHz": 0.351}, "Ac": {"Vzz_1e21_V_per_m2": 20.4, "asymmetry": 0.95}, "Sn": {"Vzz_1e21_V_per_m2": -6.64, "asymmetry": 0.14}, "S1": {"Vzz_1e21_V_per_m2": 11.4, "asymmetry": 0.19, "isotope": "33S", "quadrupole_coupling_size_MHz": 19.1, "highest_NQR_line_MHz": 9.62}, "S2": {"Vzz_1e21_V_per_m2": 15.0, "asymmetry": 0.0, "isotope": "33S", "quadrupole_coupling_size_MHz": 25.3, "highest_NQR_line_MHz": 12.6}, "S3": {"Vzz_1e21_V_per_m2": 11.9, "asymmetry": 0.07, "isotope": "33S", "quadrupole_coupling_size_MHz": 20.0, "highest_NQR_line_MHz": 9.99}}}, "structure": {"cell": {"a": 7.062, "b": 6.864, "c": 8.697, "beta": 107.27}, "sites": [["K", "2e", 0.2353, 0.25, 0.4356], ["Ac", "2e", 0.2666, 0.25, 0.9405], ["Sn", "2e", 0.7225, 0.25, 0.8047], ["S", "2e", 0.9205, 0.25, 0.0825], ["S", "2e", 0.9267, 0.25, 0.6349], ["S", "4f", 0.493, 0.5135, 0.7685]], "relaxed_in": "r²SCAN+rVV10", "starting_structure": "a calculated one from the Alexandria database"}, "ground_state": {"method": "r²SCAN+rVV10", "program": "dft", "energy_above_hull_meV_per_atom": 23, "magnetic_order": "none"}, "notes_on_the_results": {"notes": ["Where the asymmetry is near 1, Vzz's sign and axis say little."]}, "run_times": {"this_property": ["r²SCAN+rVV10 single point with electric field gradients (14 atoms, 96 k-points): 20 s on 16 vCPUs (Intel Xeon)."]}}